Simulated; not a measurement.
{"formula": "La8CoRh5", "space_group": "I-4", "property": "plasma frequency and Fermi velocity", "method": {"name": "r²SCAN", "program": "The DFT code and BoltzTraP2 26.3.1", "known_error": "In our tests on 28 metals, its plasma frequencies missed the measured ones by 13% in the median and were mostly too high, most of all in the magnets Fe and FeSn, at 1.7 and 2.6 times the measured."}, "notes": ["BoltzTraP2 interpolated the bands from 657 irreducible k-points. The sums over the Fermi surface are at 300 K, without spin–orbit coupling. The plasma frequency is Drude's, unscreened. All electrons are taken to have one mean free path λ, which isn't calculated. Correlations that make electrons heavier are left out.", "The remaining notes are on the crystal's structure and ground state.", "r²SCAN puts the magnetic metals Cr, Fe and Co too low in energy beside many of their compounds, so one that has been made can seem unstable, most of all where that element is among its competing phases."], "structure": {"cell": {"a": 8.908, "c": 9.041}, "sites": [["La", "8g", 0.0515, 0.2967, 0.9302], ["La", "8g", 0.0536, 0.1964, 0.3224], ["Co", "2a", 0, 0, 0], ["Rh", "2c", 0, 0.5, 0.25], ["Rh", "8g", 0.1239, 0.2499, 0.6235]], "relaxed_in": "r²SCAN", "starting_structure": "a calculated one from the Alexandria database"}, "values": {"plasma_frequency_eV": 1.97, "rms_fermi_velocity_1e5_m_per_s": 2.16, "resistivity_times_mean_free_path_1e-16_ohm_m2": 30.8, "lowest_plasma_frequency_eV": 1.95, "highest_plasma_frequency_eV": 1.98, "resistivity_times_mean_free_path_along_best_axis_1e-16_ohm_m2": 30.0, "resistivity_times_mean_free_path_along_worst_axis_1e-16_ohm_m2": 31.2}, "ground_state": {"method": "r²SCAN", "program": "dft", "energy_above_hull_meV_per_atom": 48, "magnetic_order": "none"}, "notes_on_the_results": {"notes": ["The plasma frequency is 1.98 eV in the ab plane and 1.95 along c, with a root mean square of 1.97. On their own k-mesh, these sums have 0.81 states per eV and atom at the Fermi level.", "The resistivity times λ is 31.2 × 10⁻¹⁶ Ω m² in the ab plane and 30.0 along c, with a harmonic mean of 30.8."]}, "run_times": {"this_property": ["r²SCAN single point with band energies, 7 runs (14 atoms, 5×5×5 k-mesh): from 24 s (bands at 36 k-points) to 97 s (bands at 657 k-points) on 16 vCPUs (AMD EPYC), summing to 7.5 min.", "BoltzTraP2, band interpolation and Boltzmann transport, 4 runs (14 atoms, 6 bands): from 3 s (87 irreducible k-points) to 7 s (657 irreducible k-points) on 4 vCPUs (AMD EPYC), summing to 19 s.", "Together these used 2.0 vCPU-hours."]}}